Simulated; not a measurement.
{"material": "amorphous SiO₂/largely crystalline HfO₂ with an oxide layer of 75% Dy and 25% Ba", "family": "dipole layers between amorphous silica and largely crystalline hafnia", "design": {"dopant": "Dy", "codopant": "Ba", "share": 25}, "added_cations_1e14_per_cm2": {"Ba": 1.81, "Dy": 5.44}, "method": "Learned potentials made this structure. NEP89 quenched the two films, and PET-MAD relaxed them, and then, with every mass set to 25 u, melted the middle of the stack at 5000 K, held it at 3200 K for 4.5 ps, cooled it to 1400 K in 9 ps and then to 100 K, and relaxed it. r²SCAN in our DFT code at 500 eV (PAW, Γ point, dipole correction) then relaxed it for up to 12 steps, towards 0.12 eV/Å. Atoms tagged 0 stayed where the potentials put them, and those tagged 2 moved as one body. The undoped stacks' and crystalline oxides' values were calculated beforehand in our DFT code, with the same PAW files. A threshold shift is the vacuum step of a blank, which is the same stack with a layer of HfO₂, less this stack's. The learned potential is poor for open 4f shells, so it melted Y in place of Dy, and only the DFT relaxation tells the two apart. There Dy is trivalent, with its 4f electrons held in the core, so their levels are left out of the gap.", "check_against_measurements": "This method missed its check: for six elements, differences between mean shifts were 0.32 V off, where 0.25 was allowed and predicting no change gives 0.44. That supports a large change's direction, and not its size. The other quantities are unchecked. No measured shift was compared for Ba. Measured with Dy alone, in other stacks: about −0.25 V from a 1 nm cap, of which an unknown share reached the interface (Van Elshocht et al., Journal of Vacuum Science and Technology B 27, 209, 2009).", "limits": "There is no silicon channel, gate metal or fixed charge, and the layer was put at the interface by hand. The potentials have no explicit long-range electrostatics. PET-MAD's energies favour large dipoles more than r²SCAN's do, so it probably exaggerates differences between layers. The slab's free faces can set its gap. The melt's height is fixed by an assumed volume for each oxide, which the added thickness mostly repeats.", "note": "This is one small glass. Its step scatters from glass to glass by 0.6 to 1.2 V, depending on the layer, so only the mean of many is a prediction. A state's shares are as our DFT code divides it among the atoms, and another division would give other shares.", "caution": "Some of these results are doubtful; see the notes after them.", "zero_of_the_shifts": "The blank only adds HfO₂ to HfO₂, which should shift nothing, yet its vacuum step lies 0.26 ± 0.05 V from that of the stack with no layer, for an unknown cause. So the zero of these shifts is unsure by about that much, and those from the blank were mostly more negative than the measured ones.", "threshold_shift_of_all_cells_V": {"mean": -0.667, "standard_error": 0.075, "cells": 128, "mean_from_the_stack_with_no_layer": -0.402}, "r2SCAN": {"vacuum_step_hafnia_less_silica_eV": -1.542, "slab_gap_eV": 4.043, "highest_filled_state_shares": {"O": 0.94, "Si": 0.0, "Hf": 0.01, "Dy": 0.03, "Ba": 0.01}, "lowest_empty_state_shares": {"O": 0.39, "Si": 0.0, "Hf": 0.61, "Dy": 0.0, "Ba": 0.0}, "threshold_shift_V": -0.844, "largest_force_left_eV_per_angstrom": 0.096, "dopants": {"Ba": {"effective_coordination_number": 4.86, "oxygen_bond_angstrom": 2.701, "share_of_its_oxygens_on_Si": 0.75, "share_of_its_oxygens_on_Hf": 0.25}, "Dy": {"effective_coordination_number": 5.2, "oxygen_bond_angstrom": 2.25, "share_of_its_oxygens_on_Si": 0.52, "share_of_its_oxygens_on_Hf": 0.43}}, "Si_O_Si_bridges": 42, "oxygens_on_one_Si": 12, "O_O_bonds": 0}, "structure_from_the_learned_potentials": {"cell_angstrom": [10.5, 10.5, 29.0], "elements": "O Si Si Si O O O Si O O O Si Si O Si O Si Si Si O Si O O Si O O O Si Si O O O O O Si O O Si O O Si O O O O Si O O Si O O O O Si O Si O O O Si Si O O Si O O O O O O O O Hf O O Hf O O O O Hf O O Hf Hf O Hf O O O Hf O Hf O O O O O Hf O Hf O O O Hf O O Hf O O Hf Hf O O Hf O O O O Hf Hf O O O O Hf O Hf O O Hf O O O Hf O O O Hf O Hf O O Hf O Dy O O Ba Ba O O O Dy Dy O O O Dy O Dy O Dy", "tags": "1110001111100100011011100101100111000101100000110010101100000111001000012121221112122112221111122121211122121111212222112211112222121122222211211111111111111111111", "positions_angstrom": [[6.182, 9.239, 12.446], [2.986, 4.062, 11.145], [6.73, 6.93, 9.065], [1.159, 3.825, 5.904], [6.919, 7.622, 5.92], [6.469, 1.469, 6.141], [9.986, 4.377, 9.884], [8.404, 4.399, 10.311], [9.623, 2.521, 15.132], [7.3, 0.508, 10.977], [5.194, 6.85, 13.06], [8.874, 3.632, 6.229], [10.361, 4.846, 8.404], [1.345, 3.483, 13.942], [3.841, 4.795, 5.708], [1.033, 4.197, 7.49], [7.846, 0.888, 6.818], [8.208, 1.246, 9.857], [3.413, 9.836, 10.167], [4.77, 3.497, 5.309], [8.503, 5.798, 13.132], [9.777, 0.736, 10.093], [2.648, 5.574, 11.402], [8.081, 8.376, 6.803], [1.217, 0.791, 8.14], [8.339, 4.727, 11.886], [1.856, 8.238, 7.321], [2.126, 2.563, 12.825], [0.548, 10.48, 9.347], [8.982, 2.022, 6.523], [10.392, 9.069, 8.773], [5.791, 1.15, 13.102], [6.142, 7.459, 10.478], [7.803, 5.066, 14.378], [2.26, 1.358, 7.038], [3.602, 4.779, 7.307], [3.718, 9.927, 8.531], [0.624, 3.188, 15.365], [2.317, 4.683, 5.115], [7.952, 2.85, 10.021], [5.881, 0.25, 11.787], [7.567, 8.204, 8.363], [1.594, 2.268, 5.889], [10.159, 4.002, 5.278], [4.715, 6.122, 5.386], [6.066, 3.047, 6.192], [1.702, 2.993, 11.277], [4.574, 0.326, 10.82], [0.318, 7.854, 7.797], [0.245, 6.421, 8.57], [1.792, 10.263, 10.369], [8.157, 9.908, 6.262], [8.327, 0.081, 14.877], [4.162, 3.597, 8.249], [2.084, 1.058, 13.311], [6.221, 7.619, 12.101], [7.372, 3.883, 5.667], [3.384, 2.216, 7.85], [7.768, 0.681, 8.404], [3.17, 9.232, 7.155], [5.41, 7.195, 6.396], [3.946, 3.851, 9.827], [7.56, 5.568, 9.505], [8.804, 1.248, 15.889], [5.585, 6.609, 7.911], [2.811, 0.039, 6.261], [3.538, 8.447, 10.898], [9.612, 7.793, 6.676], [8.996, 4.578, 7.552], [4.389, 8.449, 6.464], [5.712, 3.369, 7.764], [2.891, 6.353, 14.758], [4.274, 0.001, 23.456], [5.068, 1.426, 16.104], [5.746, 0.002, 22.071], [3.087, 10.366, 19.767], [2.981, 8.759, 23.828], [8.266, 7.0, 21.877], [7.735, 7.187, 12.579], [6.728, 7.048, 18.514], [0.659, 1.834, 18.213], [8.27, 3.501, 21.878], [7.15, 8.85, 20.245], [4.274, 3.502, 23.459], [6.858, 5.254, 22.363], [5.965, 5.182, 16.441], [0.381, 5.165, 18.496], [5.741, 7.003, 22.069], [0.175, 1.751, 23.879], [0.174, 8.753, 23.882], [5.943, 1.822, 17.809], [9.627, 5.214, 20.072], [8.442, 3.441, 19.789], [7.116, 3.666, 18.269], [1.788, 5.288, 20.198], [3.021, 0.003, 21.87], [5.422, 8.75, 23.884], [1.776, 8.714, 20.12], [9.526, 3.501, 23.459], [4.307, 5.327, 20.047], [1.608, 5.256, 22.357], [1.744, 3.601, 18.337], [7.152, 0.079, 18.19], [5.831, 8.752, 16.563], [1.611, 1.754, 22.356], [0.49, 7.005, 22.066], [9.706, 0.735, 17.169], [6.861, 1.752, 22.364], [2.169, 1.746, 20.128], [7.169, 1.776, 20.222], [5.878, 8.964, 18.52], [8.353, 6.896, 19.652], [5.746, 3.503, 22.072], [4.7, 0.394, 18.756], [1.61, 8.754, 22.354], [0.495, 0.003, 22.065], [0.172, 5.253, 23.882], [5.419, 5.253, 23.885], [1.724, 10.489, 18.219], [3.115, 3.642, 19.785], [9.524, 7.002, 23.459], [8.272, 10.496, 21.878], [1.483, 6.926, 18.2], [9.773, 1.578, 19.798], [4.624, 3.256, 18.538], [8.396, 0.081, 19.762], [3.019, 3.504, 21.875], [9.529, 10.5, 23.458], [8.232, 5.254, 23.832], [8.235, 1.754, 23.834], [0.643, 8.761, 18.167], [2.979, 5.258, 23.828], [4.275, 8.62, 19.754], [7.102, 5.214, 20.222], [6.859, 8.752, 22.362], [3.014, 7.012, 21.873], [0.493, 3.504, 22.066], [2.982, 1.755, 23.827], [4.271, 7.004, 23.457], [5.422, 1.752, 23.885], [3.098, 6.938, 19.623], [9.463, 8.793, 19.229], [8.232, 8.752, 23.835], [5.68, 5.236, 18.49], [9.928, 6.418, 13.513], [2.137, 10.058, 14.888], [9.252, 6.262, 17.797], [1.32, 8.511, 13.58], [5.554, 3.483, 14.26], [9.523, 9.27, 12.825], [3.624, 3.335, 12.557], [0.745, 8.714, 16.215], [0.315, 4.665, 16.068], [5.871, 10.284, 14.932], [8.292, 4.432, 16.429], [1.384, 2.066, 16.247], [9.708, 3.456, 18.114], [4.159, 6.652, 17.881], [4.702, 7.013, 15.713], [7.524, 2.172, 16.339], [3.012, 7.306, 12.626], [3.999, 9.114, 14.666], [0.866, 6.758, 15.129]]}, "structure_after_r2SCAN": {"cell_angstrom": [10.5, 10.5, 29.0], "elements": "O Si Si Si O O O Si O O O Si Si O Si O Si Si Si O Si O O Si O O O Si Si O O O O O Si O O Si O O Si O O O O Si O O Si O O O O Si O Si O O O Si Si O O Si O O O O O O O O Hf O O Hf O O O O Hf O O Hf Hf O Hf O O O Hf O Hf O O O O O Hf O Hf O O O Hf O O Hf O O Hf Hf O O Hf O O O O Hf Hf O O O O Hf O Hf O O Hf O O O Hf O O O Hf O Hf O O Hf O Dy O O Ba Ba O O O Dy Dy O O O Dy O Dy O Dy", "tags": "1110001111100100011011100101100111000101100000110010101100000111001000012121221112122112221111122121211122121111212222112211112222121122222211211111111111111111111", "positions_angstrom": [[6.099, 9.231, 12.363], [2.896, 4.033, 11.022], [6.73, 6.925, 9.033], [1.159, 3.825, 5.904], [6.919, 7.622, 5.92], [6.469, 1.469, 6.141], [9.971, 4.378, 9.879], [8.378, 4.382, 10.245], [9.423, 2.463, 14.868], [7.311, 0.471, 10.94], [5.102, 6.81, 12.944], [8.874, 3.632, 6.229], [10.361, 4.846, 8.404], [1.07, 3.385, 13.591], [3.841, 4.795, 5.708], [1.033, 4.197, 7.49], [7.846, 0.888, 6.818], [8.217, 1.238, 9.84], [3.408, 9.831, 10.144], [4.77, 3.497, 5.309], [8.406, 5.801, 12.991], [9.782, 0.735, 10.087], [2.512, 5.534, 11.252], [8.081, 8.376, 6.803], [1.217, 0.791, 8.14], [8.232, 4.681, 11.81], [1.856, 8.238, 7.321], [1.964, 2.47, 12.566], [0.554, 10.478, 9.34], [8.982, 2.022, 6.523], [10.392, 9.069, 8.773], [5.757, 1.161, 12.985], [6.08, 7.452, 10.406], [7.666, 5.129, 14.232], [2.26, 1.358, 7.038], [3.602, 4.779, 7.307], [3.718, 9.927, 8.531], [0.442, 3.105, 15.049], [2.317, 4.683, 5.115], [7.939, 2.832, 9.966], [5.864, 0.246, 11.694], [7.567, 8.204, 8.363], [1.594, 2.268, 5.889], [10.159, 4.002, 5.278], [4.715, 6.122, 5.386], [6.066, 3.047, 6.192], [1.653, 2.915, 10.997], [4.554, 0.353, 10.752], [0.318, 7.854, 7.797], [0.245, 6.421, 8.57], [1.791, 10.226, 10.353], [8.157, 9.908, 6.262], [8.209, -0.034, 14.599], [4.162, 3.597, 8.249], [1.932, 0.97, 13.053], [6.124, 7.617, 12.013], [7.372, 3.883, 5.667], [3.384, 2.216, 7.85], [7.768, 0.681, 8.404], [3.17, 9.232, 7.155], [5.41, 7.195, 6.396], [3.991, 3.862, 9.819], [7.56, 5.572, 9.456], [8.65, 1.146, 15.601], [5.585, 6.609, 7.911], [2.811, 0.039, 6.261], [3.591, 8.432, 10.835], [9.612, 7.793, 6.676], [8.996, 4.578, 7.552], [4.389, 8.449, 6.464], [5.712, 3.369, 7.764], [2.766, 6.281, 14.546], [4.154, -0.114, 23.105], [4.867, 1.309, 15.87], [5.626, -0.113, 21.72], [2.96, 10.255, 19.43], [2.861, 8.643, 23.477], [8.146, 6.885, 21.526], [7.643, 7.187, 12.458], [6.6, 6.932, 18.194], [0.545, 1.72, 17.885], [8.15, 3.386, 21.527], [7.019, 8.744, 19.906], [4.154, 3.386, 23.108], [6.738, 5.139, 22.012], [5.816, 5.041, 16.167], [0.263, 5.045, 18.158], [5.621, 6.887, 21.718], [0.055, 1.636, 23.528], [0.054, 8.637, 23.531], [5.808, 1.71, 17.526], [9.508, 5.102, 19.737], [8.332, 3.317, 19.456], [7.002, 3.559, 17.963], [1.654, 5.176, 19.845], [2.901, -0.113, 21.52], [5.302, 8.635, 23.533], [1.641, 8.602, 19.774], [9.406, 3.386, 23.108], [4.163, 5.224, 19.725], [1.488, 5.141, 22.006], [1.631, 3.49, 17.985], [7.021, -0.049, 17.846], [5.717, 8.619, 16.27], [1.491, 1.638, 22.005], [0.37, 6.89, 21.715], [9.566, 0.65, 16.872], [6.741, 1.636, 22.013], [2.031, 1.635, 19.785], [7.032, 1.656, 19.867], [5.742, 8.845, 18.212], [8.229, 6.778, 19.306], [5.626, 3.387, 21.721], [4.588, 0.276, 18.47], [1.49, 8.639, 22.004], [0.375, -0.112, 21.714], [0.052, 5.138, 23.531], [5.299, 5.138, 23.534], [1.619, 10.382, 17.866], [2.98, 3.532, 19.446], [9.404, 6.887, 23.108], [8.152, 10.38, 21.528], [1.334, 6.816, 17.826], [9.647, 1.457, 19.471], [4.51, 3.148, 18.253], [8.266, -0.036, 19.411], [2.899, 3.389, 21.524], [9.409, 10.384, 23.107], [8.112, 5.139, 23.482], [8.115, 1.639, 23.483], [0.514, 8.664, 17.869], [2.859, 5.143, 23.477], [4.127, 8.503, 19.423], [6.976, 5.1, 19.888], [6.739, 8.637, 22.011], [2.894, 6.896, 21.522], [0.373, 3.389, 21.716], [2.862, 1.64, 23.476], [4.151, 6.888, 23.106], [5.302, 1.636, 23.534], [2.963, 6.823, 19.269], [9.324, 8.673, 18.894], [8.112, 8.636, 23.484], [5.55, 5.118, 18.193], [9.854, 6.387, 13.296], [2.033, 10.003, 14.657], [9.105, 6.125, 17.468], [1.231, 8.447, 13.37], [5.439, 3.45, 14.041], [9.448, 9.201, 12.584], [3.448, 3.287, 12.444], [0.599, 8.674, 15.931], [0.176, 4.574, 15.772], [5.761, 10.204, 14.726], [8.181, 4.321, 16.161], [1.219, 1.973, 15.903], [9.598, 3.332, 17.796], [4.034, 6.553, 17.564], [4.641, 6.89, 15.407], [7.345, 2.034, 16.04], [2.899, 7.264, 12.477], [3.88, 9.042, 14.411], [0.749, 6.704, 14.928]]}, "notes_on_the_results": {"known_limit": "Where our DFT code holds a lanthanide's 4f shell in the core, it uses pslibrary's PAW files with an added f projector. That projector was set by agreement with VASP, so a repeat in VASP isn't wholly independent. "}, "run_times": ["melt and quench of 2 cells with the learned potential PET-MAD, 64 runs (163 atoms): 2,041 to 4,757 s each on 4 vCPUs (AMD EPYC, Intel Xeon).", "r²SCAN relaxation in our DFT code, 128 runs (163 atoms): 119 to 1,450 s each on 16 vCPUs (AMD EPYC, Intel Xeon).", "HSE06 single point in our DFT code, 4 runs (163 atoms): 458 to 1,595 s each on 16 vCPUs (AMD EPYC, Intel Xeon)."]}